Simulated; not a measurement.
{"formula": "YbGaGe", "space_group": "P6_3/mmc", "property": "relaxed structure and formation energy", "method": {"name": "r²SCAN", "program": "dft", "known_error": "On alloys and other crystals with few anions or none in our tests, it missed measured formation enthalpies by 0.05 eV per atom and volumes by 1.5% on average."}, "notes": ["The values with spin–orbit coupling rest on a further run, with no atom moved. All the others leave it out.", "The hull is built from a list of measured and predicted phases of these elements, in the same method. Most of those were relaxed by a learned potential and then loosely by DFT, which in a few left the potential's cell as it was.", "The states at the Fermi level are averaged over about 0.1 eV.", "A label such as Yb1 counts that element's sites, in the structure's order.", "The formation energy is relative to fcc Yb, α-Ga and diamond Ge.", "r²SCAN binds trivalent Yb too weakly, by about 0.6 eV for each Yb atom beyond its usual error, and divalent YbCl₂ by 0.4, in our tests against measurement. It also puts Yb's filled 4f levels too high, which narrows the gap of a compound of divalent Yb or closes it."], "caution": "Some of these results are doubtful; see the notes after them.", "structure": {"cell": {"a": 4.156, "c": 16.846}, "sites": [["Yb", "2a", 0, 0, 0], ["Yb", "2b", 0, 0, 0.25], ["Ga", "4f", "1/3", "2/3", 0.1495], ["Ge", "4f", "1/3", "2/3", 0.6096]], "relaxed_in": "r²SCAN", "before_relaxation": {"source": "a calculated one from the Materials Project", "space_group": "P6_3/mmc", "cell": {"a": 4.245, "c": 16.618}, "sites": [["Yb", "2a", 0, 0, 0], ["Yb", "2b", 0, 0, 0.25], ["Ga", "4f", "1/3", "2/3", 0.1579], ["Ge", "4f", "1/3", "2/3", 0.6106]]}}, "values": {"formation_energy_eV_per_atom": -0.669, "energy_above_hull_meV_per_atom": 0, "cohesive_energy_eV_per_atom": 3.58, "band_gap_eV": 0.0, "states_at_fermi_level_per_eV_per_atom": 0.43, "unenhanced_sommerfeld_coefficient_mJ_per_K2_per_mol_of_atoms": 1.01, "density_g_per_cm3": 8.31, "volume_Å3_per_atom": 21.0, "magnetic_order": "none", "formation_energy_with_spin_orbit_eV_per_atom": -0.667, "band_gap_with_spin_orbit_eV": 0.0, "states_at_fermi_level_with_spin_orbit_per_eV_per_atom": 1.04, "dimensions_of_bonding": 3, "is_polar": false, "nearest_neighbours_Å": {"Ga–Ge": 2.49, "Yb–Ga": 2.94, "Yb–Ge": 3.03}, "neighbours": {"Yb1": "6 Ge at 3.03 Å and 6 Ga at 3.48 Å", "Yb2": "6 Ga at 2.94 Å and 6 Ge at 3.37 Å", "Ga": "3 Ge at 2.49 Å, 6 Yb (3 at 2.94 and 3 at 3.48 Å) and 1 Ga at 3.39 Å", "Ge": "3 Ga at 2.49 Å and 6 Yb (3 at 3.03 and 3 at 3.37 Å)"}, "lowest_mixture_of_other_formulas": [{"formula": "Yb2GaGe3", "space_group": "Pnma", "share_of_atoms": 0.667, "formation_energy_eV_per_atom": -0.628, "structure_is_by_analogy": true}, {"formula": "YbGa2", "space_group": "P6_3/mmc", "share_of_atoms": 0.333, "formation_energy_eV_per_atom": -0.668, "structure_is_from": "the Materials Project"}], "energy_above_that_mixture_meV_per_atom": -28}, "measured": ["Measurements find no magnetic order, by magnetic susceptibility (diamagnetic, with divalent ytterbium; Booth et al., arXiv:cond-mat/0611166, 2006).", "The measured linear thermal expansion is about 15.33 × 10⁻⁶/K, at room temperature, by powder diffraction (quoted by Booth et al., arXiv:cond-mat/0611166, 2006)."], "notes_on_the_results": {"notes": ["DFT reaches this structure both by itself and after a learned potential has taken the relaxation's first steps. No distortion of lower symmetry was looked for, except any that an order of spins or orbitals brings, so the crystal may be unstable against one.", "Learned potentials relaxed some other structures of this formula and put them higher, and DFT didn't calculate them, so one may still be lower. The nearest is in space group I4_1md, and is estimated to lie about 50 meV per atom higher.", "The relaxed crystal is itself among the listed phases, one from the Materials Project, and the Materials Project or the COD lists a sample in its space group.", "No lower state came from starting with parallel spins.", "Spin–orbit coupling's change in the states at the Fermi level is so large that it may come from a sharp peak in the density of states, and is then unreliable."]}, "run_times": {"relaxation_and_ground_state": ["r²SCAN single point, 6 runs (12 atoms): from 19 s (243 k-points, light settings) to 1.7 min (243 k-points, spin-polarised, light settings) on 4 vCPUs (AMD EPYC), summing to 5.4 min.", "r²SCAN relaxation (12 atoms, 243 k-points, 6 steps): 57 s on 16 vCPUs (AMD EPYC).", "r²SCAN relaxation (12 atoms, 98 k-points, 5 steps): 72 s on 4 vCPUs (AMD EPYC).", "r²SCAN single point with band energies (12 atoms, 300 k-points, bands at 96 k-points): 21 s on 16 vCPUs (AMD EPYC).", "r²SCAN single point with density of states (12 atoms, 98 k-points, 784-point k-mesh for the density of states): 41 s on 4 vCPUs (AMD EPYC).", "r²SCAN+SOC single point with density of states (12 atoms, 98 k-points, 784-point k-mesh for the density of states): 2.5 min on 16 vCPUs (AMD EPYC).", "Together these used 91 vCPU-minutes."]}}